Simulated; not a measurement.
{"formula": "Mg2RhPd", "space_group": "P4/mmm", "property": "optical response and colour of a metal", "method": {"name": "r²SCAN", "program": "dft", "known_error": "In our tests on 21 metals, its reflectance near 633 nm missed the measured one by 4 percentage points in the median, but by 19 to 28 in copper, TiN and AuAl₂, and in an earlier test by 38 in VN."}, "notes": ["The spectrum is that of independent particles, without local fields or spin–orbit coupling. The free electrons' damping isn't calculated, but taken as 0.1 eV. The transitions between bands are smeared by 0.1 eV, and their lifetimes, which would smooth peaks and dips, are left out.", "A reflectance is a flat surface's at normal incidence, and the colour is that of its mirror reflection in daylight. They and ε are means over polarisations. The film is free-standing and has that mean ε, and the sunlight is AM1.5G. The sphere is far smaller than the wavelength, and a value for a range is a mean over photon energy.", "The lowest plasmon is taken as the first energy at which ε₁ rises through zero with an ε₂ under 2, or under 5 if that zero is sharp. The strongest peak of energy loss can lie far higher. Over 8 eV ε₁ often grazes zero, so the plasmon can be many eV wide, and another zero could have counted. Its energy hasn't been tested against measurement."], "values": {"unscreened_plasma_energy_of_free_electrons_eV": 5.67, "least_unscreened_plasma_energy_over_polarisations_eV": 5.42, "polarisation_of_plasmon_and_onset": "none, as they are those of the mean ε", "lowest_plasmon_eV": 14.92, "interband_onset_eV": null, "reflectance_percent": {"450 nm": 54, "550 nm": 63, "633 nm": 66, "650 nm": 66}, "permittivity_at_633_nm": {"ε1": -11, "ε2": 18}, "interband_ε2": {"0.5 eV": 29, "0.75 eV": 27, "1 eV": 27, "1.25 eV": 25, "1.5 eV": 24, "2 eV": 16, "3 eV": 8.6, "5 eV": 4.9}, "plasmonic_quality_−ε1/ε2_at_633_nm": 0.6, "colour_CIELAB": {"L*": 83, "a*": 1, "b*": 8, "C*": 8}, "sunlight_absorbed_by_an_opaque_piece_percent": 36, "daylight_through_a_10_nm_film_percent": 31, "width_of_hyperbolic_range_eV": 0.0, "absorption_of_a_small_sphere_in_water_um2_per_um3": {"400 to 700 nm": 23, "700 to 1350 nm": 5.3}, "mean_interband_ε2_from_800_to_2500_nm": 26}, "structure": {"cell": {"a": 3.124, "c": 6.211}, "sites": [["Mg", "2g", 0, 0, 0.2406], ["Rh", "1c", 0.5, 0.5, 0], ["Pd", "1d", 0.5, 0.5, 0.5]], "relaxed_in": "r²SCAN", "starting_structure": "a calculated one from the Open Quantum Materials Database"}, "ground_state": {"method": "r²SCAN", "program": "dft", "energy_above_hull_meV_per_atom": 0, "magnetic_order": "none"}, "notes_on_the_results": {"notes": ["The free electrons' plasma energy is 5.67 eV (5.8 across c and 5.4 along c). The mean ε₁ first rises through zero at 6.72 eV, but with an ε₂ of 2.0 that is too damped to count as a plasmon. With such a loss a zero counts only if its width is under a fifth of its energy, and this one's width is 2.60 eV. The lowest zero that is sharp, or has little loss, is the plasmon at 14.92 eV. By axis, the lowest plasmons are: none under 8 eV (a zero at 6.66 eV is too damped) across c and 6.81 eV along c.", "Up to 8 eV, the mean ε₂ of the transitions between bands has a local peak of 28 at 0.6 eV. It is already over 1 at 0.3 eV, the lowest energy that is looked at, so no onset is given. A clear window, in which it stays under 1 just above the plasmon, is looked for only where the plasmon lies under 5 eV.", "The absorption of a small sphere of it in water has no strong, clear peak between 0.5 and 5 eV, but rises to 100 μm² per μm³ by 5 eV. The sphere's plasmon needs ε₁ near −3.5 and a small ε₂.", "From 6.66 eV to 6.80 eV, ε₁ is negative for one polarisation and positive for another. But to count as hyperbolic it has to be larger in size than ε₂ in both, and no such range is 0.05 eV wide. Within that stretch it comes nearest at 6.75 eV, where ε is 0.14 + 2.1i across c and −0.11 + 1.9i along c."]}, "run_times": {"this_property": ["r²SCAN single point with independent-particle optics (4 atoms, 968 k-points, 484-point k-mesh for the optics, 58 bands, k·p interpolation between the k-points): 59 s on 4 vCPUs (Intel Xeon)."]}}